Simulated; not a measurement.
{"formula": "SrAg6Sb2", "space_group": "P4/mmm", "property": "optical response and colour of a metal", "method": {"name": "r²SCAN", "program": "dft", "known_error": "In our tests on 21 metals, its reflectance near 633 nm missed the measured one by 4 percentage points in the median, but by 19 to 28 in copper, TiN and AuAl₂, and in an earlier test by 38 in VN."}, "notes": ["The spectrum is that of independent particles, without local fields or spin–orbit coupling. The free electrons' damping isn't calculated, but taken as 0.1 eV. The transitions between bands are smeared by 0.1 eV, and their lifetimes, which would smooth peaks and dips, are left out.", "r²SCAN puts the filled d bands of Ag too high, so any transitions from them begin too low, in a true metal by some tenths of an eV.", "The lowest plasmon is taken as the first energy at which ε₁ rises through zero with an ε₂ under 2, or under 5 if that zero is sharp. The strongest peak of energy loss can lie far higher. Over 8 eV ε₁ often grazes zero, so the plasmon can be many eV wide, and another zero could have counted. Its energy hasn't been tested against measurement."], "values": {"unscreened_plasma_energy_of_free_electrons_eV": 5.04, "least_unscreened_plasma_energy_over_polarisations_eV": 4.58, "polarisation_of_plasmon_and_onset": "along c", "lowest_plasmon_eV": 9.45, "interband_onset_eV": null, "reflectance_percent": {"450 nm": 47, "550 nm": 46, "633 nm": 42, "650 nm": 43}, "permittivity_at_633_nm": {"ε1": -4.0, "ε2": 8.5}, "dip_in_reflectance": {"wavelength_nm": 610, "reflectance_percent": 42}, "interband_ε2": {"0.5 eV": 17, "0.75 eV": 17, "1 eV": 23, "1.25 eV": 24, "1.5 eV": 16, "2 eV": 7.7, "3 eV": 11, "5 eV": 4.6}, "plasmonic_quality_−ε1/ε2_at_633_nm": 0.46, "colour_CIELAB": {"L*": 73, "a*": -3, "b*": -2, "C*": 4}, "sunlight_absorbed_by_an_opaque_piece_percent": 44, "daylight_through_a_10_nm_film_percent": 38, "width_of_hyperbolic_range_eV": 0.25, "absorption_of_a_small_sphere_in_water_um2_per_um3": {"400 to 700 nm": 16, "700 to 1350 nm": 10}, "mean_interband_ε2_from_800_to_2500_nm": 20}, "structure": {"cell": {"a": 4.54, "c": 9.862}, "sites": [["Sr", "1a", 0, 0, 0], ["Ag", "1b", 0, 0, 0.5], ["Ag", "1d", 0.5, 0.5, 0.5], ["Ag", "4i", 0, 0.5, 0.3253], ["Sb", "2h", 0.5, 0.5, 0.1583]], "relaxed_in": "r²SCAN", "starting_structure": "a calculated one from the Alexandria database"}, "ground_state": {"method": "r²SCAN", "program": "dft", "energy_above_hull_meV_per_atom": 57, "magnetic_order": "none"}, "notes_on_the_results": {"notes": ["A reflectance is a flat surface's at normal incidence, and the colour is that of its mirror reflection in daylight. They and ε are means over polarisations. The film is free-standing, and the sunlight is AM1.5G. The sphere is far smaller than the wavelength, and a value for a range is a mean over photon energy. The dip is the lowest clear local minimum from 390 to 750 nm, and its place is only rough.", "The crystal is so anisotropic that the film is calculated from the whole tensor of ε, and not from its mean. The film's value is the daylight that passes through flat grains which are much wider than the wavelength, averaged over all their orientations, for unpolarised light that falls face on. A single crystal 10 nm thick would pass 35 to 47%, depending on its orientation. A film whose grains are far smaller than its thickness would pass 38%, by Bruggeman's effective medium. We haven't tested either model of the grains against a measured film, and grains of a size between them can give a value outside both.", "The free electrons' plasma energy is 5.04 eV (4.6 across c and 5.9 along c). The plasmon is given for light polarised along c, where the crystal conducts best. With the transitions between bands, the lowest plasmon lies at 9.45 eV, where that polarisation's ε₁ rises through zero and ε₂, with the free electrons' part, is 1.5.", "Up to 8 eV, the mean ε₂ of the transitions between bands has local peaks of 25 at 1.2 eV and 12 at 2.8 eV. For light polarised along c, the ε₂ of the transitions between bands is already over 1 at 0.3 eV, the lowest energy that is looked at, so no onset is given. A clear window, in which it stays under 1 just above the plasmon, is looked for only where the plasmon lies under 5 eV.", "At 633 nm, by axis, ε is 3.3 + 5.4i across c and −19 + 15i along c. Depending on the polarisation, it reflects 25% across c and 77% along c, a contrast of 52 points.", "Between 0.5 and 5 eV, a small sphere of it in water absorbs with its most prominent peak at 1.54 eV, where its cross-section for each volume is 16 μm² per μm³ and ε is −2.2 + 7.2i for the polarisation that absorbs most. By 5 eV that cross-section has risen further, to 105. The sphere's plasmon needs ε₁ near −3.5 and a small ε₂.", "From 2.07 eV to 2.32 eV the crystal is hyperbolic: ε₁ is negative for one polarisation and positive for another, and in both larger in size than ε₂. The loss matters least at 2.20 eV, where ε is 8.1 + 6.4i across c and −13 + 9.8i along c. Its lower end is set by the positive ε₁, and just beyond it ε is 5.2 + 5.2i across c. Its upper end is set by the positive ε₁, and just beyond it ε is 9.7 + 9.7i across c."]}, "run_times": {"this_property": ["r²SCAN single point with independent-particle optics (9 atoms, 294 k-points, 147-point k-mesh for the optics, 143 bands, k·p interpolation between the k-points): 85 s on 4 vCPUs (AMD EPYC)."]}}